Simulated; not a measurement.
{"formula": "Ca5PdO6", "space_group": "C2/m", "property": "band gap and magnetic moments under pressure", "method": {"name": "r²SCAN, from cells of slightly less and more volume with the shape and atoms relaxed, at 0 K", "program": "dft", "known_error": "In our tests of r²SCAN on nine mostly stiff crystals without moments, the gap's dE/d ln V was on average 1.0 eV from the measured one and its dE/dP 7 meV per GPa, though a soft crystal's error per GPa can be many times that, and those tests say nothing of a magnet's slopes."}, "notes": ["The remaining notes are on the crystal's structure and ground state.", "r²SCAN can choose the wrong magnetic order, or give one to a crystal that really has none."], "caution": "Some of these results are doubtful; see the notes after them.", "structure": {"cell": {"a": 5.809, "b": 10.059, "c": 5.798, "beta": 109.43}, "sites": [["Ca", "2a", 0, 0, 0], ["Ca", "4g", 0, 0.3367, 0], ["Ca", "4h", 0, 0.1673, 0.5], ["Pd", "2d", 0, 0.5, 0.5], ["O", "4i", 0.2493, 0, 0.7504], ["O", "8j", 0.2489, 0.1671, 0.2481]], "relaxed_in": "r²SCAN", "starting_structure": "a calculated one from the Alexandria database"}, "values": {"gap_slope_with_pressure_meV_per_GPa": 6.6, "gap_slope_with_log_volume_eV": -0.82, "least_direct_gap_slope_with_log_volume_eV": -0.82, "log_moment_slope_with_log_volume": 0.07, "hydrostatic_bulk_modulus_GPa": 124}, "ground_state": {"method": "r²SCAN", "program": "dft", "energy_above_hull_meV_per_atom": 86, "band_gap_eV": 1.7, "magnetic_order": "antiferromagnetic"}, "notes_on_the_results": {"notes": ["With 2% less and more volume (steps of 0.02 in ln V), and the shape and atoms relaxed, in the same magnetic order, the pressure changes by +2.59 and −2.37 GPa, which is a bulk modulus of 124 GPa. Each 1% of volume changes a by 0.33%, b by 0.34% and c by 0.33%, and the angles too.", "The r²SCAN gap changes by +14 meV when squeezed and by −18 meV when stretched, so dE/d ln V is −0.82 eV and dE/dP is 6.6 meV per GPa.", "The least direct gap changes by +15 meV when squeezed and by −18 meV when stretched, so its dE/d ln V is −0.82 eV and its dE/dP is 6.7 meV per GPa.", "The integral of the spin density's size, which is 0.18 μB per atom, changes by −0.14% when squeezed and by +0.15% when stretched, so d ln m/d ln V is 0.07.", "A slope of under 1 eV in the volume is within the method's error, so even its sign is unsure.", "The remaining notes are on the crystal's structure and ground state.", "Without a U, the gap in r²SCAN of a compound with moments on an open d shell can be several times too narrow."]}, "run_times": {"this_property": ["r²SCAN relaxation in a fixed cell, 7 runs (24 atoms, 147 k-points, spin-polarised): from 30 s (1 step) to 88 s (3 steps) on 16 vCPUs (Intel Xeon), summing to 6.7 min.", "r²SCAN single point with band energies, 3 runs (24 atoms, 147 k-points, bands at 43 k-points, spin-polarised): 50 to 51 s each on 16 vCPUs (Intel Xeon), summing to 2.5 min.", "Together these used 2.5 vCPU-hours."]}}